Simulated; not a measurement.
{"formula": "ZrO2", "space_group": "P4_2/nmc", "property": "point defect", "of": {"defect": "Nb on Zr's site"}, "method": {"name": "r²SCAN supercell at one k-point, searched from several starting structures in PBEsol, relaxed in VASP, given its energies by single points in our DFT code, corrected for its size, and set against HSE06's band edges, with VASP's changes of energy in a larger supercell of 144 atoms", "program": "VASP 6.6.1 for the supercells' structures, with our DFT code for their energies, our DFT code for the band edges and the permittivity, and pydefect 0.10.1 for the correction", "known_error": "Twenty donors' levels were 0.15 eV from measured ones on average, but the seven deeper than 0.1 eV were 0.4 off and the worst 1.4; formation energies were 0.5 eV off for Schottky and Frenkel pairs, nearly all in halides, and a like calculation of neutral oxygen vacancies was 0.8 eV off; those tests had no larger supercell. All those tests but the oxygen vacancies' had VASP's energies for the supercells, and not our DFT code's. The cells weren't relaxed again in our DFT code, which would usually change the energies only slightly. A capture's relaxation and emission peak are more sensitive to that."}, "notes": ["Charges from +1 to −1 were calculated, in a supercell of 60 atoms whose images lie 9.6 Å apart. There, at one mean-value k-point, away from Γ, VASP relaxed nine defect structures with PBEsol, and then, with r²SCAN, the best at each charge that the defect held. A relaxation stops, often at its first step in the second functional, once it is predicted to gain under 4 meV more in the first or 8 meV in the second, and that gain is counted. One that runs out of steps may have up to 50 meV left. The size correction (after Kumagai and Oba) uses a static permittivity of 18 to 75 by axis.", "Where Nb has a partly filled d or f shell, its levels are less sure, since r²SCAN misplaces such a shell.", "Each charge's spin was chosen in PBEsol, at a k-point that splits degenerate levels, so a higher one may be the true one. Only the nearest neighbours are listed, so longer bonds may be left out. HSE06 often makes so wide a gap too narrow, by a few tenths of an eV or, in the widest, by over 2 eV, so levels may lie further from one edge or both than is given, and one just inside the true gap may be missed. The edges' error also passes into the formation energies of charged states, and of those with a shallow or localised carrier.", "The remaining notes are on the crystal's structure and ground state.", "The gap in r²SCAN is typically 20 to 30% too narrow, by our tests."], "values": {"host_band_gap_eV": 5.71, "stable_charges": [1, 0, -1], "transition_levels": [{"charges": "+1/0", "above_valence_band_eV": 4.24, "below_conduction_band_eV": 1.47}, {"charges": "0/-1", "above_valence_band_eV": 4.66, "below_conduction_band_eV": 1.04}], "formation_energy_with_fermi_level_at_valence_band_top_eV": {"+1": -3.67, "0": 0.57, "-1": 5.24}, "formation_energy_with_fermi_level_in_mid_gap_eV": -0.81, "growth_for_these_energies": {"favours_the_defect": "most", "chemical_potentials_from_elements_at_0_K_eV": {"Nb": -1.34, "Zr": -4.11}, "in_equilibrium_with": ["solid NbO₂ from the Materials Project"]}, "unpaired_electrons": {"+1": 0, "0": 1, "-1": 2}, "capture_of_a_carrier": {"charge_before": 0, "captures": "hole", "zero_phonon_line_eV": 4.24, "relaxation_energy_eV": null, "mean_phonon_energy_meV": null, "huang_rhys_factor": null, "classical_barrier_to_nonradiative_capture_eV": null, "emission_peak_if_radiative_eV": null, "emission_width_at_300_K_eV": null}}, "structure": {"origin_choice": 2, "cell": {"a": 3.601, "c": 5.228}, "sites": [["Zr", "2a", 0.75, 0.25, 0.75], ["O", "4d", 0.25, 0.25, 0.0532]], "relaxed_in": "r²SCAN", "starting_structure": "a calculated one from the Materials Project"}, "ground_state": {"method": "r²SCAN", "program": "our DFT code", "energy_above_hull_meV_per_atom": 27, "magnetic_order": "none"}, "notes_on_the_results": {"notes": ["Aligned by the mean electrostatic potential, HSE06's valence-band top lies 0.73 eV below r²SCAN's, and its conduction-band bottom 0.39 eV above r²SCAN's, whose gap is 4.59 eV with the supercell's settings. Unless it is said below, a deep level stays put while those edges move, so its depth changes by that edge's shift.", "The formation energies and levels are from single points in our DFT code with r²SCAN, at the same k-point, on the structures that VASP relaxed: the perfect cell's and the defect's at charges of +1, 0 and −1. The elements' energies are our DFT code's too, as the chemical potentials are. The structures, the spins, the orbitals that decide which states count, the changes in the larger supercell and the relaxation that follows a capture are VASP's. So are r²SCAN's own gap and band edges above, and the energy by which the perfect crystal traps a carrier, which therefore compares only roughly with the energies here.", "With r²SCAN, VASP also relaxed the states that are stable or nearly so in a larger supercell, of 144 atoms whose images lie 12.7 Å apart, and corrected them likewise. That changed their energies by +0.05 eV at +1, 0.00 eV at 0 and +0.06 eV at −1. The results include those changes, while the structures, the relaxation that follows a capture and any other state's energy are the first cell's. Counting from the valence-band top, the first cell alone gave (+1/0) at 4.29 eV; (0/−1) at 4.60 eV.", "At a charge of +1, it has 8 O at 1.94 to 2.46 Å, where Zr had 8 O at 2.07 to 2.40 Å. At a charge of 0, with one unpaired electron and 92% of the atoms' spin on one Nb, it has 8 O at 2.03 to 2.44 Å, where Zr had 8 O at 2.07 to 2.40 Å. At a charge of −1, with two unpaired electrons and 91% of the atoms' spin on one Nb, it has 8 O at 2.15 to 2.42 Å, where Zr had 8 O at 2.07 to 2.40 Å.", "Lower forms of this crystal don't count as competing phases. So where a listed phase is only such a form with defects in it, as judged by its atoms' distances to their neighbours, its energy is raised by this crystal's height above that form.", "At a charge of 0 the defect can capture a hole from the valence-band top, which frees 4.24 eV. The energy that the atoms then give to phonons is too sensitive to the small forces that were left on the initial structure, so it isn't given, and nor is what follows from it. Any error in HSE06's gap passes into these energies. The hole is taken from its band's edge, though by this method it first traps itself in this crystal, by 0.48 eV, which would lower the zero-phonon line by as much.", "O₂ is taken as no richer than at 1000 K and 1 bar, and all else is at 0 K. With the Fermi level less than 3.67 eV above the valence-band top, or less than 0.47 eV below the conduction-band bottom, its energy is below zero, so it would form until it had pushed the Fermi level back.", "The remaining notes are on the crystal's structure and ground state.", "The crystal lies 27 meV per atom above another structure of this formula, a measured one (COD 2300296) in space group P2_1/c."]}, "run_times": {"this_property": ["Our DFT code, r²SCAN single point, 5 runs: from 6 s (6 atoms, 150 k-points) to 53 s (60 atoms, 1 k-point, spin-polarised) on 4 vCPUs (Intel Xeon), summing to 2.1 min.", "Our DFT code, HSE06 single point with band energies (6 atoms, 72 k-points, bands at 4 k-points): 11 s on 16 vCPUs (AMD EPYC).", "Our DFT code, r²SCAN single point with band energies (6 atoms, 256 k-points, bands at 4 k-points): 9 s on 4 vCPUs (Intel Xeon).", "Our DFT code, r²SCAN DFPT Γ-point phonons, permittivity and Born charges with their ground state (6 atoms, 150 k-points, further k-points of its own for the field's response): 19 s on 4 vCPUs (AMD EPYC).", "pydefect, finite-size charge corrections, 13 runs: 2 to 4 s each on 4 vCPUs, summing to 28 s.", "Its runs, timed or not, include those on the perfect crystal, and any on an element, but not those behind its hull of competing phases."]}}